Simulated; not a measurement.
{"formula": "SmPO4", "space_group": "P2_1/c", "property": "permittivity and refractive index", "units": {}, "notes": ["The starting structure is a measured one from the Crystallography Open Database, with 24 atoms in the primitive cell.", "Our PAW files hold the 4f electrons of Sm in the core, as those of a trivalent ion, so its 4f moments and levels are left out unless a method treats that shell by name.", "A method without structure_from relaxed the crystal itself. Its time sums all of its runs on this crystal, with any search of magnetic orders. A method with structure_from starts from that ground state, whose runs its time leaves out, and so does one with relaxed_again_from, which then relaxes the crystal by its own method. Runs on elements and free atoms, which many crystals share, are mostly left out too. Machines differ, so like runs' times can differ severalfold. K-points are counted before symmetry."], "notes_on_several_methods": [{"methods": ["B3LYP", "HSE06", "HSE06+D3", "HSEsol", "PBE0", "r²SCAN0", "r²SCANh"], "note": "The force constants come from a coarser k-mesh than usual, and are corrected by the change that r²SCAN shows between the two."}], "calculated": {"the local density approximation": [{"method": "LDA", "program": "our DFT code", "structure_from": "LDA", "calculation": "the dielectric response", "qualified_as": {"refractive index": "of the electrons alone, at long wavelengths", "birefringence": "of the electrons alone, at long wavelengths; in size"}, "values": {"static permittivity": 10.9, "electronic permittivity": 3.59, "refractive index": 1.89, "birefringence": 0.0735}, "details": {"static permittivity": "a mean over directions, with 13.1 along a, 9.56 across it in the plane of a and b, and 10.1 normal to that of the calculated P2_1/c cell", "electronic permittivity": "a mean over directions, with 3.77 along a, 3.49 across it in the plane of a and b, and 3.5 normal to that of the calculated P2_1/c cell", "refractive index": "a mean over directions, with 1.94 along a, 1.87 across it in the plane of a and b, and 1.87 normal to that of the calculated P2_1/c cell"}, "vCPU_hours": 0.98, "longest_run": "Our DFT code, LDA DFPT Γ-point phonons, permittivity and Born charges with their ground state (24 atoms, 36 k-points): 3.7 min on 16 vCPUs (AMD EPYC)"}], "GGAs": [{"method": "BLYP", "program": "our DFT code", "structure_from": "BLYP", "calculation": "the dielectric response", "qualified_as": {"refractive index": "of the electrons alone, at long wavelengths", "birefringence": "of the electrons alone, at long wavelengths; in size"}, "values": {"static permittivity": 12.8, "electronic permittivity": 3.41, "refractive index": 1.85, "birefringence": 0.0799}, "details": {"static permittivity": "a mean over directions, with 14.7 along a, 11.5 across it in the plane of a and b, and 12.1 normal to that of the calculated P2_1/c cell", "electronic permittivity": "a mean over directions, with 3.6 along a, 3.31 across it in the plane of a and b, and 3.31 normal to that of the calculated P2_1/c cell", "refractive index": "a mean over directions, with 1.9 along a, 1.82 across it in the plane of a and b, and 1.82 normal to that of the calculated P2_1/c cell"}, "vCPU_hours": 1.1, "longest_run": "Our DFT code, BLYP DFPT Γ-point phonons, permittivity and Born charges with their ground state (24 atoms, 36 k-points): 4.0 min on 16 vCPUs (AMD EPYC)"}, {"method": "PBE", "program": "our DFT code", "structure_from": "PBE", "calculation": "the dielectric response", "qualified_as": {"refractive index": "of the electrons alone, at long wavelengths", "birefringence": "of the electrons alone, at long wavelengths; in size"}, "values": {"static permittivity": 12.4, "electronic permittivity": 3.49, "refractive index": 1.87, "birefringence": 0.0798}, "details": {"static permittivity": "a mean over directions, with 14.6 along a, 11.1 across it in the plane of a and b, and 11.7 normal to that of the calculated P2_1/c cell", "electronic permittivity": "a mean over directions, with 3.69 along a, 3.4 across it in the plane of a and b, and 3.39 normal to that of the calculated P2_1/c cell", "refractive index": "a mean over directions, with 1.92 along a, 1.84 across it in the plane of a and b, and 1.84 normal to that of the calculated P2_1/c cell"}, "vCPU_hours": 0.75, "longest_run": "Our DFT code, PBE DFPT Γ-point phonons, permittivity and Born charges with their ground state (24 atoms, 36 k-points): 2.8 min on 16 vCPUs (AMD EPYC)"}, {"method": "PBEsol", "program": "our DFT code", "structure_from": "PBEsol", "calculation": "the dielectric response", "qualified_as": {"refractive index": "of the electrons alone, at long wavelengths", "birefringence": "of the electrons alone, at long wavelengths; in size"}, "values": {"static permittivity": 11.6, "electronic permittivity": 3.57, "refractive index": 1.89, "birefringence": 0.0766}, "details": {"static permittivity": "a mean over directions, with 13.8 along a, 10.2 across it in the plane of a and b, and 10.8 normal to that of the calculated P2_1/c cell", "electronic permittivity": "a mean over directions, with 3.77 along a, 3.47 across it in the plane of a and b, and 3.48 normal to that of the calculated P2_1/c cell", "refractive index": "a mean over directions, with 1.94 along a, 1.86 across it in the plane of a and b, and 1.87 normal to that of the calculated P2_1/c cell"}, "vCPU_hours": 0.96, "longest_run": "Our DFT code, PBEsol DFPT Γ-point phonons, permittivity and Born charges with their ground state (24 atoms, 36 k-points): 3.6 min on 16 vCPUs (AMD EPYC)"}, {"method": "revPBE", "program": "our DFT code", "structure_from": "revPBE", "calculation": "the dielectric response", "qualified_as": {"refractive index": "of the electrons alone, at long wavelengths", "birefringence": "of the electrons alone, at long wavelengths; in size"}, "values": {"static permittivity": 13.4, "electronic permittivity": 3.45, "refractive index": 1.86, "birefringence": 0.0865}, "details": {"static permittivity": "a mean over directions, with 15.3 along a, 12.1 across it in the plane of a and b, and 12.9 normal to that of the calculated P2_1/c cell", "electronic permittivity": "a mean over directions, with 3.66 along a, 3.36 across it in the plane of a and b, and 3.34 normal to that of the calculated P2_1/c cell", "refractive index": "a mean over directions, with 1.91 along a, 1.83 across it in the plane of a and b, and 1.83 normal to that of the calculated P2_1/c cell"}, "vCPU_hours": 1.5, "longest_run": "Our DFT code, revPBE DFPT Γ-point phonons, permittivity and Born charges with their ground state (24 atoms, 36 k-points): 5.6 min on 16 vCPUs (Intel Xeon)"}, {"method": "RPBE", "program": "our DFT code", "structure_from": "RPBE", "calculation": "the dielectric response", "qualified_as": {"refractive index": "of the electrons alone, at long wavelengths", "birefringence": "of the electrons alone, at long wavelengths; in size"}, "values": {"static permittivity": 13.8, "electronic permittivity": 3.44, "refractive index": 1.85, "birefringence": 0.0897}, "details": {"static permittivity": "a mean over directions, with 15.6 along a, 12.5 across it in the plane of a and b, and 13.5 normal to that of the calculated P2_1/c cell", "electronic permittivity": "a mean over directions, with 3.65 along a, 3.34 across it in the plane of a and b, and 3.32 normal to that of the calculated P2_1/c cell", "refractive index": "a mean over directions, with 1.91 along a, 1.83 across it in the plane of a and b, and 1.82 normal to that of the calculated P2_1/c cell"}, "vCPU_hours": 1.0, "longest_run": "Our DFT code, RPBE DFPT Γ-point phonons, permittivity and Born charges with their ground state (24 atoms, 36 k-points): 3.9 min on 16 vCPUs (AMD EPYC)"}], "GGAs with dispersion forces": [{"method": "PBE+D3", "program": "our DFT code", "structure_from": "PBE+D3", "calculation": "the dielectric response", "qualified_as": {"refractive index": "of the electrons alone, at long wavelengths", "birefringence": "of the electrons alone, at long wavelengths; in size"}, "values": {"static permittivity": 11.8, "electronic permittivity": 3.52, "refractive index": 1.88, "birefringence": 0.0757}, "details": {"static permittivity": "a mean over directions, with 14 along a, 10.4 across it in the plane of a and b, and 10.9 normal to that of the calculated P2_1/c cell", "electronic permittivity": "a mean over directions, with 3.7 along a, 3.42 across it in the plane of a and b, and 3.43 normal to that of the calculated P2_1/c cell", "refractive index": "a mean over directions, with 1.92 along a, 1.85 across it in the plane of a and b, and 1.85 normal to that of the calculated P2_1/c cell"}, "vCPU_hours": 0.91, "longest_run": "Our DFT code, PBE+D3 DFPT Γ-point phonons, permittivity and Born charges with their ground state (24 atoms, 36 k-points): 3.4 min on 16 vCPUs (AMD EPYC)"}, {"method": "revPBE+D3", "program": "our DFT code", "structure_from": "revPBE+D3", "calculation": "the dielectric response", "qualified_as": {"refractive index": "of the electrons alone, at long wavelengths", "birefringence": "of the electrons alone, at long wavelengths; in size"}, "values": {"static permittivity": 11.9, "electronic permittivity": 3.5, "refractive index": 1.87, "birefringence": 0.0742}, "details": {"static permittivity": "a mean over directions, with 14.2 along a, 10.4 across it in the plane of a and b, and 11 normal to that of the calculated P2_1/c cell", "electronic permittivity": "a mean over directions, with 3.69 along a, 3.41 across it in the plane of a and b, and 3.42 normal to that of the calculated P2_1/c cell", "refractive index": "a mean over directions, with 1.92 along a, 1.85 across it in the plane of a and b, and 1.85 normal to that of the calculated P2_1/c cell"}, "vCPU_hours": 0.75, "longest_run": "Our DFT code, revPBE+D3 DFPT Γ-point phonons, permittivity and Born charges with their ground state (24 atoms, 36 k-points): 2.8 min on 16 vCPUs (AMD EPYC)"}], "meta-GGAs": [{"method": "r²SCAN", "program": "our DFT code", "structure_from": "r²SCAN", "calculation": "the dielectric response", "qualified_as": {"refractive index": "of the electrons alone, at long wavelengths", "birefringence": "of the electrons alone, at long wavelengths; in size"}, "values": {"static permittivity": 11.0, "electronic permittivity": 3.31, "refractive index": 1.82, "birefringence": 0.067}, "details": {"static permittivity": "a mean over directions, with 12.9 along a, 9.77 across it in the plane of a and b, and 10.3 normal to that of the calculated P2_1/c cell", "electronic permittivity": "a mean over directions, with 3.47 along a, 3.23 across it in the plane of a and b, and 3.23 normal to that of the calculated P2_1/c cell", "refractive index": "a mean over directions, with 1.86 along a, 1.8 across it in the plane of a and b, and 1.8 normal to that of the calculated P2_1/c cell"}, "vCPU_hours": 3.3, "longest_run": "Our DFT code, r²SCAN DFPT Γ-point phonons, permittivity and Born charges with their ground state (24 atoms, 36 k-points): 12 min on 16 vCPUs (Intel Xeon)"}, {"method": "r²SCAN", "program": "VASP 6.6.1", "structure_from": "r²SCAN", "calculation": "the dielectric response", "qualified_as": {"refractive index": "of the electrons alone, at long wavelengths", "birefringence": "of the electrons alone, at long wavelengths; in size"}, "notes": ["VASP calculated the response to a field from finite fields, and the vibrations at Γ from displacements in r²SCAN, for the crystal as our DFT code relaxed it."], "values": {"static permittivity": 11.1, "electronic permittivity": 3.31, "refractive index": 1.82, "birefringence": 0.0667}, "details": {"static permittivity": "a mean over directions, with 13 along a, 9.85 across it in the plane of a and b, and 10.4 normal to that of the calculated P2_1/c cell", "electronic permittivity": "a mean over directions, with 3.47 along a, 3.23 across it in the plane of a and b, and 3.23 normal to that of the calculated P2_1/c cell", "refractive index": "a mean over directions, with 1.86 along a, 1.8 across it in the plane of a and b, and 1.8 normal to that of the calculated P2_1/c cell"}}, {"method": "r²SCAN", "program": "our DFT code", "structure_from": "r²SCAN+rVV10", "calculation": "the dielectric response", "qualified_as": {"refractive index": "of the electrons alone, at long wavelengths", "birefringence": "of the electrons alone, at long wavelengths; in size"}, "values": {"electronic permittivity": 3.32, "refractive index": 1.82, "birefringence": 0.0657}, "details": {"electronic permittivity": "a mean over directions, with 3.48 along a, 3.24 across it in the plane of a and b, and 3.25 normal to that of the calculated P2_1/c cell", "refractive index": "a mean over directions, with 1.87 along a, 1.8 across it in the plane of a and b, and 1.8 normal to that of the calculated P2_1/c cell"}, "vCPU_hours": 5.1, "longest_run": "Our DFT code, r²SCAN+rVV10 finite-difference Γ-point phonons with their ground state (24 atoms, 36 k-points): 16 min on 16 vCPUs (AMD EPYC)", "time_is_shared_with": ["r²SCAN+rVV10"]}, {"method": "r²SCAN", "program": "our DFT code", "structure_from": "r²SCAN+D4", "calculation": "the dielectric response", "qualified_as": {"refractive index": "of the electrons alone, at long wavelengths", "birefringence": "of the electrons alone, at long wavelengths; in size"}, "values": {"electronic permittivity": 3.32, "refractive index": 1.82, "birefringence": 0.0661}, "details": {"electronic permittivity": "a mean over directions, with 3.48 along a, 3.23 across it in the plane of a and b, and 3.24 normal to that of the calculated P2_1/c cell", "refractive index": "a mean over directions, with 1.86 along a, 1.8 across it in the plane of a and b, and 1.8 normal to that of the calculated P2_1/c cell"}, "vCPU_hours": 2.2, "longest_run": "Our DFT code, r²SCAN+D4 finite-difference Γ-point phonons with their ground state (24 atoms, 36 k-points): 6.5 min on 16 vCPUs (Intel Xeon)", "time_is_shared_with": ["r²SCAN+D4"]}, {"method": "r²SCAN+D3", "program": "our DFT code", "structure_from": "r²SCAN+D3", "calculation": "the dielectric response", "qualified_as": {"refractive index": "of the electrons alone, at long wavelengths", "birefringence": "of the electrons alone, at long wavelengths; in size"}, "values": {"static permittivity": 10.8, "electronic permittivity": 3.32, "refractive index": 1.82, "birefringence": 0.066}, "details": {"static permittivity": "a mean over directions, with 12.7 along a, 9.53 across it in the plane of a and b, and 10.1 normal to that of the calculated P2_1/c cell", "electronic permittivity": "a mean over directions, with 3.48 along a, 3.24 across it in the plane of a and b, and 3.24 normal to that of the calculated P2_1/c cell", "refractive index": "a mean over directions, with 1.86 along a, 1.8 across it in the plane of a and b, and 1.8 normal to that of the calculated P2_1/c cell"}, "vCPU_hours": 1.8, "longest_run": "Our DFT code, r²SCAN+D3 DFPT Γ-point phonons, permittivity and Born charges with their ground state (24 atoms, 36 k-points): 6.6 min on 16 vCPUs (AMD EPYC)"}, {"method": "r²SCAN+D4", "program": "our DFT code", "structure_from": "r²SCAN+D4", "calculation": "the dielectric response", "values": {"static permittivity": 10.8}, "details": {"static permittivity": "a mean over directions, with 12.8 along a, 9.57 across it in the plane of a and b, and 10.1 normal to that of the calculated P2_1/c cell"}, "vCPU_hours": 2.2, "longest_run": "Our DFT code, r²SCAN+D4 finite-difference Γ-point phonons with their ground state (24 atoms, 36 k-points): 6.5 min on 16 vCPUs (Intel Xeon)", "time_is_shared_with": ["r²SCAN"]}, {"method": "r²SCAN+rVV10", "program": "our DFT code", "structure_from": "r²SCAN+rVV10", "calculation": "the dielectric response", "values": {"static permittivity": 10.7}, "details": {"static permittivity": "a mean over directions, with 12.7 along a, 9.47 across it in the plane of a and b, and 10 normal to that of the calculated P2_1/c cell"}, "vCPU_hours": 5.1, "longest_run": "Our DFT code, r²SCAN+rVV10 finite-difference Γ-point phonons with their ground state (24 atoms, 36 k-points): 16 min on 16 vCPUs (AMD EPYC)", "time_is_shared_with": ["r²SCAN"]}], "hybrid functionals": [{"method": "B3LYP", "program": "our DFT code", "structure_from": "B3LYP", "calculation": "the dielectric response", "qualified_as": {"refractive index": "of the electrons alone, at long wavelengths", "birefringence": "of the electrons alone, at long wavelengths; in size"}, "values": {"static permittivity": 11.5, "electronic permittivity": 3.14, "refractive index": 1.77, "birefringence": 0.0662}, "details": {"static permittivity": "a mean over directions, with 13.3 along a, 10.4 across it in the plane of a and b, and 10.9 normal to that of the calculated P2_1/c cell", "electronic permittivity": "a mean over directions, with 3.29 along a, 3.06 across it in the plane of a and b, and 3.05 normal to that of the calculated P2_1/c cell", "refractive index": "a mean over directions, with 1.81 along a, 1.75 across it in the plane of a and b, and 1.75 normal to that of the calculated P2_1/c cell"}, "vCPU_hours": 16, "longest_run": "Our DFT code, B3LYP DFPT Γ-point phonons with their ground state (24 atoms, 12 k-points): 45 min on 16 vCPUs (Intel Xeon)"}, {"method": "HSE06", "program": "our DFT code", "structure_from": "HSE06", "calculation": "the dielectric response", "qualified_as": {"refractive index": "of the electrons alone, at long wavelengths", "birefringence": "of the electrons alone, at long wavelengths; in size"}, "values": {"static permittivity": 11.3, "electronic permittivity": 3.17, "refractive index": 1.78, "birefringence": 0.0651}, "details": {"static permittivity": "a mean over directions, with 13.1 along a, 10.1 across it in the plane of a and b, and 10.6 normal to that of the calculated P2_1/c cell", "electronic permittivity": "a mean over directions, with 3.32 along a, 3.1 across it in the plane of a and b, and 3.09 normal to that of the calculated P2_1/c cell", "refractive index": "a mean over directions, with 1.82 along a, 1.76 across it in the plane of a and b, and 1.76 normal to that of the calculated P2_1/c cell"}, "vCPU_hours": 20, "longest_run": "Our DFT code, HSE06 DFPT Γ-point phonons with their ground state (24 atoms, 18 k-points): 62 min on 16 vCPUs (Intel Xeon)"}, {"method": "HSE06+D3", "program": "our DFT code", "structure_from": "HSE06+D3", "calculation": "the dielectric response", "qualified_as": {"refractive index": "of the electrons alone, at long wavelengths", "birefringence": "of the electrons alone, at long wavelengths; in size"}, "values": {"static permittivity": 10.6, "electronic permittivity": 3.2, "refractive index": 1.79, "birefringence": 0.0605}, "details": {"static permittivity": "a mean over directions, with 12.5 along a, 9.38 across it in the plane of a and b, and 9.91 normal to that of the calculated P2_1/c cell", "electronic permittivity": "a mean over directions, with 3.34 along a, 3.13 across it in the plane of a and b, and 3.12 normal to that of the calculated P2_1/c cell", "refractive index": "a mean over directions, with 1.83 along a, 1.77 across it in the plane of a and b, and 1.77 normal to that of the calculated P2_1/c cell"}, "vCPU_hours": 24, "longest_run": "Our DFT code, HSE06+D3 DFPT Γ-point phonons with their ground state (24 atoms, 20 k-points): 69 min on 16 vCPUs (Intel Xeon)"}, {"method": "HSEsol", "program": "our DFT code", "structure_from": "HSEsol", "calculation": "the dielectric response", "qualified_as": {"refractive index": "of the electrons alone, at long wavelengths", "birefringence": "of the electrons alone, at long wavelengths; in size"}, "values": {"static permittivity": 10.6, "electronic permittivity": 3.22, "refractive index": 1.79, "birefringence": 0.0626}, "details": {"static permittivity": "a mean over directions, with 12.6 along a, 9.42 across it in the plane of a and b, and 9.96 normal to that of the calculated P2_1/c cell", "electronic permittivity": "a mean over directions, with 3.37 along a, 3.15 across it in the plane of a and b, and 3.14 normal to that of the calculated P2_1/c cell", "refractive index": "a mean over directions, with 1.84 along a, 1.77 across it in the plane of a and b, and 1.77 normal to that of the calculated P2_1/c cell"}, "vCPU_hours": 15, "longest_run": "Our DFT code, HSEsol DFPT Γ-point phonons with their ground state (24 atoms, 20 k-points): 35 min on 16 vCPUs (AMD EPYC)"}, {"method": "PBE0", "program": "our DFT code", "structure_from": "PBE0", "calculation": "the dielectric response", "qualified_as": {"refractive index": "of the electrons alone, at long wavelengths", "birefringence": "of the electrons alone, at long wavelengths; in size"}, "values": {"static permittivity": 11.1, "electronic permittivity": 3.16, "refractive index": 1.78, "birefringence": 0.064}, "details": {"static permittivity": "a mean over directions, with 13 along a, 9.94 across it in the plane of a and b, and 10.5 normal to that of the calculated P2_1/c cell", "electronic permittivity": "a mean over directions, with 3.31 along a, 3.09 across it in the plane of a and b, and 3.08 normal to that of the calculated P2_1/c cell", "refractive index": "a mean over directions, with 1.82 along a, 1.76 across it in the plane of a and b, and 1.76 normal to that of the calculated P2_1/c cell"}, "vCPU_hours": 12, "longest_run": "Our DFT code, PBE0 DFPT Γ-point phonons with their ground state (24 atoms, 18 k-points): 28 min on 16 vCPUs (AMD EPYC)"}, {"method": "r²SCAN0", "program": "our DFT code", "structure_from": "r²SCAN0", "calculation": "the dielectric response", "qualified_as": {"refractive index": "of the electrons alone, at long wavelengths", "birefringence": "of the electrons alone, at long wavelengths; in size"}, "values": {"static permittivity": 10.3, "electronic permittivity": 3.07, "refractive index": 1.75, "birefringence": 0.0567}, "details": {"static permittivity": "a mean over directions, with 12.1 along a, 9.21 across it in the plane of a and b, and 9.72 normal to that of the calculated P2_1/c cell", "electronic permittivity": "a mean over directions, with 3.2 along a, 3.01 across it in the plane of a and b, and 3.01 normal to that of the calculated P2_1/c cell", "refractive index": "a mean over directions, with 1.79 along a, 1.73 across it in the plane of a and b, and 1.73 normal to that of the calculated P2_1/c cell"}, "vCPU_hours": 24, "longest_run": "Our DFT code, r²SCAN0 DFPT Γ-point phonons with their ground state (24 atoms, 18 k-points): 74 min on 16 vCPUs (Intel Xeon)"}, {"method": "r²SCANh", "program": "our DFT code", "structure_from": "r²SCANh", "calculation": "the dielectric response", "qualified_as": {"refractive index": "of the electrons alone, at long wavelengths", "birefringence": "of the electrons alone, at long wavelengths; in size"}, "values": {"static permittivity": 10.7, "electronic permittivity": 3.2, "refractive index": 1.79, "birefringence": 0.0643}, "details": {"static permittivity": "a mean over directions, with 12.6 along a, 9.52 across it in the plane of a and b, and 10 normal to that of the calculated P2_1/c cell", "electronic permittivity": "a mean over directions, with 3.35 along a, 3.12 across it in the plane of a and b, and 3.12 normal to that of the calculated P2_1/c cell", "refractive index": "a mean over directions, with 1.83 along a, 1.77 across it in the plane of a and b, and 1.77 normal to that of the calculated P2_1/c cell"}, "vCPU_hours": 31, "longest_run": "Our DFT code, r²SCANh DFPT Γ-point phonons with their ground state (24 atoms, 18 k-points): 1.8 h on 16 vCPUs (Intel Xeon)"}]}}